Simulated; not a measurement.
{"formula": "SrLaAl3O7", "space_group": "Cmm2", "property": "relaxed structure and formation energy", "method": {"name": "r²SCAN", "program": "dft", "known_error": "On oxides and halides in our tests, it missed measured formation enthalpies by 0.07 eV per atom and volumes by 1% on average. Its competing phases and elements may have used any of our builds. Put on one zero, their energies agreed within 0.13 meV per atom in nine of ten, but about one magnetic run in fifty ended in another state."}, "notes": ["A learned potential took the relaxation's first steps, and DFT finished it. No distortion of lower symmetry was looked for, except any that an order of spins or orbitals brings, so the crystal may be unstable against one.", "The hull is built from a list of measured and predicted phases of these elements, in the same method. Most of those were relaxed by a learned potential and then loosely by DFT, which in a few left the potential's cell as it was.", "A label such as Al1 counts that element's sites, in the structure's order.", "The formation energy is relative to fcc Sr (ferromagnetic in r²SCAN, unlike the real metal; the moments lower that metal by about 8 meV per Sr atom), double hcp La, fcc Al and O₂ molecules.", "Our list of phases has no other structure of this formula, so none was compared.", "The relaxed crystal is itself among the listed phases, one from the Materials Project.", "The gap in r²SCAN is typically 20 to 30% too narrow, by our tests."], "values": {"formation_energy_eV_per_atom": -3.444, "energy_above_hull_meV_per_atom": 2, "cohesive_energy_eV_per_atom": 6.48, "band_gap_eV": 5.1, "gap_is_direct": false, "least_direct_gap_eV": 5.28, "density_g_per_cm3": 4.27, "volume_Å3_per_atom": 13.58, "magnetic_order": "none", "dimensions_of_bonding": 3, "is_polar": true, "nearest_neighbours_Å": {"Al–O": 1.73, "La–O": 2.38, "Sr–O": 2.55}, "neighbours": {"Sr": "8 O at 2.55 to 2.94 Å", "La": "8 O (6 at 2.38 to 2.58 and 2 at 2.90 Å)", "Al1, Al2 and Al3": "4 O at 1.73 to 1.78 Å [AlO₄ tetrahedron, angles 101 to 118°]", "O1": "2 Al at 1.73 Å (136° apart) and 2 Sr at 2.55 Å", "O2": "2 Al at 1.76 Å (130° apart) and 2 La at 2.51 Å", "O3": "1 Al at 1.74 Å, 1 Sr at 2.55 Å and 2 La at 2.58 Å", "O4": "1 Al at 1.73 Å, 1 La at 2.38 Å and 2 Sr at 2.66 Å", "O5": "2 Al at 1.77 and 1.78 Å (118° apart), 1 La at 2.51 Å and 1 Sr at 2.94 Å", "O6": "2 Al at 1.76 Å (120° apart), 1 Sr at 2.58 Å and 1 La at 2.90 Å"}, "shortest_distances_of_other_pairs_Å": {"Al–Al": 3.03, "La–Al": 3.21, "Sr–Al": 3.22, "Sr–Sr": 3.58, "La–La": 3.67}, "lowest_mixture_of_other_formulas": [{"formula": "SrAl2O4", "space_group": "P2_1", "share_of_atoms": 0.583, "formation_energy_eV_per_atom": -3.323, "structure_is_from": "the Materials Project"}, {"formula": "LaAlO3", "space_group": "R-3c", "share_of_atoms": 0.417, "formation_energy_eV_per_atom": -3.617, "structure_is_from": "the Materials Project"}], "energy_above_that_mixture_meV_per_atom": 2}, "structure": {"cell": {"a": 11.126, "b": 11.202, "c": 5.23}, "sites": [["Sr", "4d", 0.161, 0, 0], ["La", "4e", 0, 0.3363, 0.0176], ["Al", "4c", 0.25, 0.25, 0.5092], ["Al", "4d", 0.357, 0, 0.547], ["Al", "4e", 0, 0.1431, 0.4715], ["O", "2a", 0, 0, 0.3463], ["O", "2b", 0, 0.5, 0.6904], ["O", "4d", 0.3664, 0, 0.215], ["O", "4e", 0, 0.1496, 0.8021], ["O", "8f", 0.1238, 0.2134, 0.3189], ["O", "8f", 0.2082, 0.3742, 0.6951]], "relaxed_in": "r²SCAN", "before_relaxation": {"source": "a calculated one from the Materials Project", "space_group": "Cmm2", "cell": {"a": 11.235, "b": 11.268, "c": 5.288}, "sites": [["Sr", "4d", 0.1621, 0, 0], ["La", "4e", 0, 0.3358, 0.0203], ["Al", "4c", 0.25, 0.25, 0.5099], ["Al", "4d", 0.3581, 0, 0.5487], ["Al", "4e", 0, 0.1434, 0.4721], ["O", "2a", 0, 0, 0.3436], ["O", "2b", 0, 0.5, 0.6979], ["O", "4d", 0.3678, 0, 0.2175], ["O", "4e", 0, 0.1506, 0.8018], ["O", "8f", 0.1238, 0.214, 0.3189], ["O", "8f", 0.2079, 0.3741, 0.6967]]}}, "notes_on_the_results": {"notes": ["Through its 8 O, Sr shares a face with 1 Sr, edges with 4 La and 3 Al, and corners with 7 Al. Through its 8 O, La shares a face with 1 La, edges with 4 Sr and 3 Al, and corners with 7 Al. Through its 4 O, Al1 shares corners with 4 Sr, 4 La and 4 Al (Al–O–Al 118 to 120°). Through its 4 O, Al2 shares edges with 1 Sr and 2 La, and corners with 1 Sr, 2 La and 3 Al (Al–O–Al 120 to 130°). Through its 4 O, Al3 shares edges with 2 Sr and 1 La, and corners with 2 Sr, 1 La and 3 Al (Al–O–Al 118 to 136°).", "No moments survive from a start with parallel spins.", "The band gap is indirect, from the zone-boundary point k = (0, 1, 0.5) to Γ. The least direct gap lies at Γ. Here k is in the reciprocal axes of the conventional cell."]}, "run_times": {"relaxation_and_ground_state": ["The learned potential PET-MAD, first guess at the structure, which DFT may not use (24 atoms): 19 s on 4 vCPUs (AMD EPYC).", "r²SCAN single point (24 atoms, 24 k-points, spin-polarised): 20 s on 4 vCPUs (AMD EPYC).", "r²SCAN single point (24 atoms, 128 k-points): 16 s on 16 vCPUs (Intel Xeon).", "r²SCAN relaxation (24 atoms, 24 k-points, 4 steps): 21 s on 4 vCPUs (AMD EPYC).", "r²SCAN single point with band energies (24 atoms, 24 k-points, bands at 58 k-points): 14 s on 16 vCPUs (AMD EPYC).", "r²SCAN single point with band energies, 2 runs (24 atoms, 24 k-points): 16 s (bands at 8 k-points) and 22 s (bands at 16 k-points) on 4 vCPUs (AMD EPYC).", "Together these used 15 vCPU-minutes."]}}